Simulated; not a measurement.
{"material": "amorphous In₇₃Sn₂₇ oxide", "nominal_atomic_percent": {"In": 27.7, "O": 62.05, "Sn": 10.25}, "how_its_cells_were_made": "The learned potential PET-MAD-S 1.6 cooled 6 melts of about 101 atoms (starting temperature 3600 to 3900 K) at 78 to 260 K/ps, with its pressure corrected to DFT's, to 45% of their starting temperature, and then to 300 K in a few ps. VASP, in r²SCAN+rVV10 without spin, then relaxed each glass's atoms and volume at 0 K. Springs kept the hot anions from pairing. So fast a quench leaves more disorder than a real glass has, and the composition may really crystallise or unmix.", "cell": "Number 2 of 6. One cell's values scatter about the glass's.", "atoms_in_the_cell": {"In": 28, "O": 62, "Sn": 10}, "structure": {"method": "A learned potential's quench, last relaxed in r²SCAN+rVV10 by our DFT code.", "cubic_cell_side_angstrom": 10.937, "positions_angstrom": {"In": [[2.34, 10.46, 6.89], [7.19, 1.51, 10.34], [3.32, 1.27, 10.62], [10.71, 0.45, 5.05], [1.0, 10.46, 2.23], [10.72, 3.1, 7.16], [8.63, 10.62, 2.3], [0.15, 8.21, 4.31], [1.11, 6.98, 7.48], [9.27, 5.58, 9.03], [2.55, 2.31, 4.84], [5.38, 10.78, 5.25], [7.0, 7.12, 3.12], [3.17, 4.54, 7.8], [7.94, 2.38, 4.97], [5.21, 9.61, 9.11], [4.78, 1.66, 7.86], [10.65, 2.58, 2.74], [9.57, 5.41, 4.32], [10.74, 1.52, 10.58], [3.15, 7.26, 0.15], [2.72, 4.1, 2.1], [8.19, 4.32, 0.99], [1.88, 5.44, 4.99], [5.16, 4.13, 10.28], [9.15, 9.4, 9.67], [10.06, 7.32, 0.99], [4.47, 7.32, 7.11]], "O": [[9.98, 5.28, 0.24], [4.42, 7.94, 1.87], [7.65, 10.76, 9.09], [9.36, 9.26, 0.82], [0.96, 3.12, 1.04], [2.86, 7.35, 5.56], [8.71, 7.42, 9.86], [1.69, 0.2, 0.38], [9.08, 3.97, 2.81], [7.02, 9.52, 5.78], [6.3, 2.84, 8.85], [2.6, 0.34, 8.81], [1.03, 9.8, 5.48], [1.31, 8.91, 8.02], [10.21, 9.84, 3.49], [2.99, 6.56, 8.37], [6.86, 0.47, 1.3], [3.63, 3.02, 9.08], [10.7, 10.71, 9.42], [8.9, 2.53, 10.83], [7.27, 5.1, 9.86], [4.34, 9.52, 7.11], [8.95, 8.93, 7.43], [4.95, 6.15, 10.71], [8.15, 5.98, 7.23], [3.44, 5.82, 3.46], [10.57, 6.66, 2.91], [9.67, 3.65, 5.38], [0.35, 5.93, 9.08], [6.58, 3.78, 5.75], [0.15, 6.6, 5.61], [1.36, 3.86, 3.74], [6.28, 1.35, 3.91], [1.07, 1.69, 6.27], [8.43, 7.15, 4.68], [3.59, 4.17, 5.73], [3.76, 1.05, 6.06], [6.25, 7.86, 8.31], [0.58, 2.99, 9.24], [6.43, 3.15, 0.86], [6.21, 8.92, 10.88], [1.28, 1.17, 3.53], [6.37, 5.16, 3.15], [6.45, 1.02, 6.7], [9.17, 1.28, 3.77], [1.3, 4.66, 6.9], [3.49, 9.07, 10.18], [8.93, 3.69, 8.13], [1.78, 8.62, 2.95], [1.05, 8.13, 0.11], [4.49, 9.64, 3.81], [5.18, 0.67, 9.73], [5.22, 5.18, 7.85], [10.33, 0.81, 1.54], [7.04, 9.15, 2.81], [3.94, 2.94, 0.8], [7.76, 6.52, 1.25], [4.25, 0.39, 1.6], [4.2, 3.11, 3.44], [2.32, 5.39, 0.47], [5.7, 6.79, 5.41], [9.24, 1.12, 6.47]], "Sn": [[5.15, 4.79, 4.61], [7.55, 7.69, 6.46], [3.49, 7.93, 3.69], [7.03, 4.32, 7.67], [5.42, 1.97, 2.19], [5.47, 9.72, 1.72], [0.77, 4.52, 10.51], [6.76, 7.03, 10.42], [1.55, 9.71, 9.82], [8.0, 10.71, 7.12]]}}, "density": {"method": "The volume that VASP's r²SCAN+rVV10 gave after the learned potential's quench.", "known_error": "It was 4% from the measured density (root mean square) in 45 oxide glasses and dense films.", "g_per_cm3": 6.85}, "thermal_conductivity": {"method": "Calculated by the harmonic theory of Allen and Feldman, in r²SCAN+rVV10 without spin, by our plane-wave PAW DFT code. That relaxed the cell's atoms again at its volume, to 0.003 eV/Å, and found its force constants by perturbation theory, at 500 eV and Γ. They were interpolated to 4×4×4 wavevectors, with the long-ranged forces of the Born charges. A mode's diffusivity sums its couplings to the others by the heat flux, and we gave that sum's delta function a Gaussian's standard deviation of 1 meV, which is four spacings of the lower half of the modes. The modes have Bose–Einstein statistics, and the structure is frozen at every temperature. Anharmonicity, the long free paths of sound waves, any electrons' heat and a film's interfaces are left out.", "known_error": "It usually reads low, and it failed its check on films. For about 55 bulk oxide glasses at room temperature, it gave a median 0.8 of the measured value, and 0.65 to 1.1 for eight in ten. About a quarter of those were measured as diffusivities, which we multiplied by our own heat capacities. For 19 oxide and nitride films the median was 0.8 too, but that range was 0.5 to 1.6, and it predicted the changes between one laboratory's films no better than assuming none. In–Zn and In–Ga–Zn oxides read 0.45 to 0.75, and no oxide of Hf or Zr could be checked. Other temperatures are nearly unchecked, and the cold values can be much lower still, as Si₃N₄'s was at 100 K.", "at_300_k_w_per_m_k": 0.786, "along_x_y_and_z_at_300_k_w_per_m_k": [0.753, 0.819, 0.786], "by_temperature_w_per_m_k": {"100 K": 0.44, "150 K": 0.578, "200 K": 0.674, "250 K": 0.74, "300 K": 0.786, "400 K": 0.841, "500 K": 0.871, "600 K": 0.889}}, "dielectric_response": {"method": "Perturbation theory in r²SCAN+rVV10 by our DFT code, on a shifted 2×2×2 mesh, with the ions' part from the harmonic modes at Γ. One soft mode can dominate that part in a cell.", "known_error": "These weren't themselves checked against measurements. In 356 oxide cells both constants were a median 2% above those of a method in VASP, whose static constant erred by about 25% against measured oxides. That one was 1.6 to 1.8 times too high for five of nine films with much La or Zr, and only 0.4 to 0.6 of the four highest measured constants, those of Nb₂O₅, SrTa₂O₆, LaLuO₃ and a bismuth borate.", "electronic_dielectric_constant": 4.54, "static_dielectric_constant": 17.4, "mean_born_charges_e": {"In": 3.31, "O": -2.13, "Sn": 3.96}}, "notes_on_the_results": {"remarks": ["1 of the 6 melts showed Bragg peaks at first, and ended amorphous only when cooled again, faster."]}, "run_times": ["r²SCAN+rVV10 relaxation, perturbation theory with a field and Allen–Feldman sums in our DFT code (100 atoms): 637 s on 16 vCPUs (AMD EPYC)."]}